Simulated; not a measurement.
{"title": "Selective deposition: the packing of a layer of IMe [1,3-dimethylimidazol-2-ylidene] on bare Cu(111)", "series": [{"series": "Selective deposition: a layer of IMe [1,3-dimethylimidazol-2-ylidene] on each surface", "what_changes": "the surface"}, {"series": "Selective deposition: a layer of each inhibitor on bare Cu(111)", "what_changes": "the inhibitor"}], "layer": "a layer of C₅H₇N₂ from IMe, held by C–Cu bonds", "equation": "IMe → C₅H₇N₂* + ½ H₂", "notation": "A star marks what is bound to the surface.", "method": {"slab": "The slab was cut from the bulk crystal, with 4 atomic layers. The lowest 2 are held at the bulk's places. Its pattern was then repeated in a wider cell. For this record DFT relaxed all but the 54 held atoms of the slab's 108 (Cu₁₀₈), in a periodic cell of 13.08 by 13.08 Å at 120° (1.48 nm²) that is 25 Å high.", "dft": "Plane-wave PAW DFT, with a cutoff of 510 eV (around which the plane waves fade out), a 2×2 mesh of k-points shifted from Γ by 0.5 and 0.5 of a step, Gaussian smearing of 0.2 eV and a dipole correction. Each gas is one molecule in a box, at the same cutoff. Structures were converged on r²SCAN+rVV10's own forces, nearly always to 0.04 eV/Å, and to 0.1 unless a doubt says otherwise, by our optimiser, in which a learned potential only chooses the next point. Each energy is then a single point with a search for lower electronic states, magnetic ones included. The values in optB88-vdW, rev-vdW-DF2 and RPBE are such single points on r²SCAN+rVV10's structures, and not those methods' own minima or saddles. RPBE has no dispersion term, so can put a state that dispersion binds, as it does a large adsorbed molecule, far too high.", "form": "Its form is the product of a first reaction on the clean face: scission of one of its C–H bonds. Our rule on r²SCAN+rVV10's rates picked it as the likeliest to last, of the forms that were calculated. The hydrogen that it leaves on the face is taken to go as H₂, with no barrier calculated. The fragment may well go on to lose more, which this layer leaves out.", "search": "Molecules were added one at a time, from 597 starts in all, which the potential PET-MAD (PET-MAD-S 1.6, learned from r²SCAN without spin), with D3(BJ) added, relaxed and ranked. The molecules could change their sites, and evenly spaced starts were tried too. The best were also annealed from 450 K with a second learned potential. At each listed coverage DFT took a few steps from the best few of each search, and relaxed the lowest. A lower packing may exist."}, "known_errors": ["This method's transition states missed our check against measurements: r²SCAN+rVV10 put 18 of 19, mostly of small molecules on silicon and metals, lower against the gas than experiments do, and was off by 0.38 eV on average (76% of their mean size, or 3.7 decades in a rate at 250 °C), and rev-vdW-DF2 by 0.30 eV (59%). A second check judged r²SCAN+rVV10's mean errors by pass marks that we fixed beforehand. Its measurements are mostly of small molecules, and its desorptions mostly of weakly bound ones, near 200 K. The 55 free-energy barriers to desorption from metals were 22% off, mostly too high, which passes, but is no better than guessing one value for all (rev-vdW-DF2 was 30% off, mostly too low, and misses). Without Au and Ag r²SCAN+rVV10's error is 32%, which would miss. The 31 on bare oxides and graphite were 18% off, which passes (rev-vdW-DF2 was 29% off, and misses). The 20 prefactors of desorption were 1.5 decades off, mostly too high, which only just passes, but is no better than guessing one value for all. The 16 free-energy barriers to a first reaction on metals were 26% off, mostly too low, which misses (rev-vdW-DF2 was 26% off, mostly too low, and misses). The 14 free-energy barriers to a layer's decomposition on metals were 51% off, mostly too high, which misses, and is no better than guessing one value for all (rev-vdW-DF2 was 50% off, and misses). The worst was four times too high, in a perfect layer that left its fragments no free site, and 3 more layers gave no value. The 10 chances that a precursor reacts at a collision were 4.2 decades off, too high in 8, which misses, and is no better than guessing one value for all (rev-vdW-DF2 was 4.0 decades off, too high in 8, and misses). About half of those references are our estimates from the dose that saturates a face, whereas the calculation is for its best site. The 12 chances that H₂ or CH₄ reacts at a collision with a metal were 1.6 decades off, too high in 12, which passes (rev-vdW-DF2 was 1.0 decades off, too high in 10, and passes). The 43 full layers' densities were 27% off, which misses. On metals the outcome was right for 42 of 43 molecules that react on heating, and 18 of 27 that leave whole, which misses. Another 5 of its slowest cases hadn't ended. No rate was checked for a precursor of Mo, Ru or Hf, on a native oxide, or for any precursor on a layer.", "Of 30 random early layers that were searched again, twice as hard and from another seed, 28 (nine on conductors) were compared in r²SCAN+rVV10, as the other two had since been given another form. The full layer's count changed in 10 (36%), by one molecule in seven and by two in three, so its density is rough. At the same coverage the mean energy of adding moved by 0.05 eV on average (4% of its mean size), either way. The first molecule's moved by over 0.1 eV in five, and by 0.69 eV (32%) at most.", "Every molecule takes one form, that of the first on the clean face, and counts only if it lies about as close to the face as that. Later reactions, such as further bonds to the face or cross-links, are left out, as are the barriers to adding each molecule. The cell holds a whole number of molecules, so the density comes in steps of 0.67 per nm². A real layer has disorder and gaps that so small a cell can't show.", "Energies are electronic ones, extrapolated to no smearing, with no zero-point, thermal or entropy terms and no spin–orbit coupling. They hold for this slab and coverage, and the slab's size wasn't varied for this case.", "These are calculated steps on ideal slabs, and no forecast of whether or where a film grows, even where the methods agree. A rule that we built on such steps called 22 of 50 published cases of selective deposition rightly (44%), where always saying “no selectivity” gets 25."], "coverages": {"about": "An energy of adding is the equation's, for each molecule that was added since the row before, and is negative where that is favourable. Heights are those of each molecule's top atom above the clean face's four highest heavy atoms. The hidden share and the widest opening (a circle's diameter) are of the molecules' van der Waals spheres, seen from straight above. The spacing is the mean distance to the nearest molecule's foot. Charges are Bader's, for each molecule's largest fragment. All but the energies are r²SCAN+rVV10's.", "in_order": [{"molecules": 0, "per_nm2": 0.0, "dipole_e_Å": 0.01, "work_function_eV": 4.94}, {"molecules": 1, "per_nm2": 0.7, "energy_of_adding_eV": {"r²SCAN+rVV10": -1.26, "rev-vdW-DF2": -0.97, "optB88-vdW": -1.02, "RPBE": 0.17}, "bonds_to_the_face": {"C–Cu": {"for_each_molecule": 2.0, "mean_Å": 1.96}}, "heights_Å": [5.3], "spacing_Å": 13.1, "hidden_share": 0.2, "widest_opening_Å": 9.6, "charge_e": -0.19, "dipole_e_Å": 0.93, "work_function_eV": 3.83}, {"molecules": 2, "per_nm2": 1.3, "bonds_to_the_face": {"C–Cu": {"for_each_molecule": 2.0, "mean_Å": 1.97}}, "heights_Å": [5.3, 5.3], "spacing_Å": 4.7, "hidden_share": 0.4, "widest_opening_Å": 5.9, "charge_e": -0.25, "dipole_e_Å": 1.54, "work_function_eV": 3.07}, {"molecules": 3, "per_nm2": 2.0, "bonds_to_the_face": {"C–Cu": {"for_each_molecule": 2.0, "mean_Å": 1.97}}, "heights_Å": [5.3, 5.3, 5.3], "spacing_Å": 4.6, "hidden_share": 0.59, "widest_opening_Å": 5.1, "charge_e": -0.3, "dipole_e_Å": 1.97, "work_function_eV": 2.54}, {"molecules": 4, "per_nm2": 2.7, "bonds_to_the_face": {"C–Cu": {"for_each_molecule": 2.0, "mean_Å": 1.98}}, "heights_Å": [5.3, 5.3, 5.3, 5.3], "spacing_Å": 4.3, "hidden_share": 0.78, "widest_opening_Å": 2.5, "charge_e": -0.33, "dipole_e_Å": 2.32, "work_function_eV": 2.11}, {"molecules": 5, "per_nm2": 3.4, "is": "the full layer", "bonds_to_the_face": {"C–Cu": {"for_each_molecule": 2.0, "mean_Å": 1.99}}, "heights_Å": [5.3, 5.3, 5.3, 5.3, 5.4], "spacing_Å": 4.1, "hidden_share": 0.92, "widest_opening_Å": 1.2, "charge_e": -0.36, "dipole_e_Å": 2.6, "work_function_eV": 1.78}, {"molecules": 6, "per_nm2": 4.0, "is": "one more than the full layer", "bonds_to_the_face": {"C–Cu": {"for_each_molecule": 2.0, "mean_Å": 1.98}}, "heights_Å": [5.3, 5.3, 5.3, 5.4, 5.4, 5.4], "spacing_Å": 3.3, "hidden_share": 1.0, "widest_opening_Å": 0.0, "charge_e": -0.37, "dipole_e_Å": 2.8, "work_function_eV": 1.51}]}, "full_layer": {"criterion": "By our own criterion the layer is full once further molecules would each gain over 0.8 eV less than the first, on average. That is, roughly and within bounds of our own, how much more weakly a molecule could bind and still be taken up and stay at 200 °C.", "molecules": 5, "per_nm2": 3.4, "count_by_each_method_among_the_listed_coverages": {"r²SCAN+rVV10": 5, "rev-vdW-DF2": 5, "optB88-vdW": 5, "RPBE": 4}}, "values": [{"quantity": "the energy of adding the first molecule", "eV": {"r²SCAN+rVV10": -1.26, "rev-vdW-DF2": -0.97, "optB88-vdW": -1.02, "RPBE": 0.17}, "agreement": "The slab's 3 methods with dispersion agree on the sign, and span 0.29 eV, or 23% of r²SCAN+rVV10's value. RPBE, without dispersion, has the opposite sign to r²SCAN+rVV10."}, {"quantity": "the mean energy of adding a molecule, up to the full layer", "eV": {"r²SCAN+rVV10": -1.02, "rev-vdW-DF2": -0.72, "optB88-vdW": -0.81, "RPBE": 0.85}, "agreement": "The slab's 3 methods with dispersion agree on the sign, and span 0.30 eV, or 29% of r²SCAN+rVV10's value. RPBE, without dispersion, has the opposite sign to r²SCAN+rVV10."}], "notes": ["On a 3×3 mesh of k-points, r²SCAN+rVV10 moves the first molecule's energy by -0.02 eV (2%).", "On a 3×3 mesh of k-points, r²SCAN+rVV10 moves the full layer's mean energy by -0.02 eV (2%)."], "structure": {"about": "The full layer as r²SCAN+rVV10 relaxed it, in Å, without the hydrogens on carbon. The vacuum lies along +z.", "cell_in_the_plane": [[13.08, 0.0], [-6.54, 11.33]], "molecules": ["C 6.14 5.95 14.05; N 5.39 4.98 14.84; C 5.23 5.00 16.20; C 4.54 3.87 16.53; N 4.32 3.19 15.35; C 3.63 1.92 15.32; C 4.84 3.87 14.28", "C 0.57 3.76 14.28; N 0.38 2.46 14.91; C 0.16 2.30 16.26; C 0.07 0.97 16.49; N 0.24 0.35 15.27; C 0.11 -1.09 15.12; C 0.42 1.26 14.26", "C -3.27 9.14 14.18; N -3.47 7.88 14.89; C -3.52 7.79 16.27; C -3.62 6.47 16.57; N -3.61 5.79 15.37; C -3.69 4.36 15.27; C -3.54 6.65 14.31", "C 0.17 11.60 14.13; N 0.09 10.32 14.83; C -0.16 10.21 16.18; C -0.21 8.89 16.47; N 0.01 8.22 15.29; C -0.03 6.78 15.19; C 0.20 9.09 14.25", "C 3.38 12.70 14.20; N 3.35 11.41 14.87; C 3.41 11.27 16.24; C 3.33 9.94 16.51; N 3.22 9.31 15.29; C 3.20 7.87 15.16; C 3.22 10.20 14.26"], "atoms_of_the_face_that_they_are_bonded_to": "Cu 0.71 3.77 12.29; Cu 0.69 1.17 12.33; Cu 5.00 3.66 12.34; Cu -3.63 8.87 12.23; Cu 7.22 0.04 12.21; Cu 9.49 1.30 12.25; Cu -3.61 6.30 12.37; Cu 0.67 8.77 12.35; Cu 2.95 9.99 12.33; Cu 5.15 6.29 12.26"}, "run_times": ["search for a layer's packing with the learned potential PET-MAD and D3(BJ), 7 runs (122 to 206 atoms): 224 to 1,262 s each on 32 vCPUs (AMD EPYC, Intel Xeon).", "r²SCAN+rVV10 relaxation, with the learned potential PET-MAD choosing the steps, 3 runs (108 to 164 atoms): 65 to 377 s each on 16 vCPUs (AMD EPYC, Intel Xeon).", "r²SCAN+rVV10 single point, with a search for lower electronic states, 10 runs (108 to 206 atoms): 774 to 3,248 s each on 16 vCPUs (AMD EPYC, Intel Xeon).", "anneals by molecular dynamics, and relaxations with a learned potential, and not DFT, 7 runs (122 to 206 atoms): 68 to 208 s each on one shared H100.", "r²SCAN+rVV10 start of a relaxation, with the learned potential PET-MAD choosing the steps, 34 runs (122 to 206 atoms): 134 to 3,644 s each on 16 vCPUs (AMD EPYC, Intel Xeon).", "r²SCAN+rVV10 relaxation of a molecule in the DFT code, with the learned potential PET-MAD choosing the steps, 2 runs (2 to 15 atoms): 13 to 38 s each on 8 vCPUs (AMD EPYC, Intel Xeon).", "r²SCAN+rVV10 single point of a molecule in the DFT code, with a search for lower electronic states, 2 runs (2 to 15 atoms): 14 to 89 s each on 8 vCPUs (AMD EPYC, Intel Xeon).", "search for a layer's weakest molecule with the learned potential PET-MAD and D3(BJ) (178 atoms): 118 s on 16 vCPUs (Intel Xeon).", "rev-vdW-DF2 single point, with a search for lower electronic states, 8 runs (108 to 192 atoms): 336 to 1,823 s each on 16 vCPUs (AMD EPYC, Intel Xeon).", "optB88-vdW single point, with a search for lower electronic states, 8 runs (108 to 192 atoms): 463 to 1,420 s each on 16 vCPUs (AMD EPYC, Intel Xeon).", "RPBE single point, with a search for lower electronic states, 8 runs (108 to 192 atoms): 405 to 1,090 s each on 16 vCPUs (AMD EPYC, Intel Xeon).", "rev-vdW-DF2 single point of a molecule in the DFT code, with a search for lower electronic states, 2 runs (2 to 15 atoms): 14 to 24 s each on 8 vCPUs (AMD EPYC).", "optB88-vdW single point of a molecule in the DFT code, with a search for lower electronic states, 2 runs (2 to 15 atoms): 14 to 25 s each on 8 vCPUs (AMD EPYC).", "RPBE single point of a molecule in the DFT code, with a search for lower electronic states, 2 runs (2 to 15 atoms): 7 to 17 s each on 8 vCPUs (AMD EPYC).", "r²SCAN+rVV10 single point, with a search for lower electronic states, 3 runs (108 to 178 atoms): 589 to 851 s each on 32 vCPUs (AMD EPYC, Intel Xeon)."]}